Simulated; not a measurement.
{"formula": "RbLaHgSe3", "space_group": "Cmcm", "property": "refractive index and optical absorption", "method": {"name": "r²SCAN+rVV10 by independent particles, moved to HSE06's gap, without excitons, local fields, phonons or spin–orbit coupling", "program": "dft", "known_error": "In our tests on 54 crystals with direct gaps over 1.2 eV, it missed the refractive index measured below the gap by 3% on average, while Abbe numbers were about a quarter too high, and absorption near the edge was often only half the measured."}, "notes": ["If p, d or f levels of Hg form a band edge, spin–orbit coupling mixes them, which can shrink the spread between polarisations. r²SCAN+rVV10 misplaces the f levels of La, so the transitions from or to them are unreliable.", "The onsets share the error of HSE06's gap. In our tests on 150 semiconductors to which it gave 1 to 4 eV, HSE06 missed the measured gap by 0.3 eV on average, and was up to about 1 eV too narrow in ionic ones.", "The remaining notes are on the crystal's structure and ground state.", "The gap in r²SCAN+rVV10 is typically 20 to 30% too narrow, by our tests.", "With spin–orbit coupling a gap in r²SCAN+rVV10 is usually too narrow, so it needn't be nearer the real one than the gap without."], "caution": "Some of these results are doubtful; see the notes after them.", "values": {"refractive_index_at_long_wavelengths": 2.42, "electronic_permittivity": 5.87, "refractive_index_at_589_nm": 2.66, "refractive_index_at_589_nm_by_polarisation": {"along a": 2.69, "along b": 2.56, "along c": 2.73}, "birefringence_at_long_wavelengths": 0.148, "birefringence_at_589_nm": 0.166, "abbe_number": null, "onset_of_direct_absorption_at_1_per_μm_eV": 2.29, "onset_above_band_gap_eV": 0.05, "onset_of_direct_absorption_at_10_per_μm_eV": 3.3, "direct_absorption_at_589_nm_per_μm": 0, "efficiency_of_an_ideal_solar_cell_0.5_μm_thick_by_direct_absorption_percent": 16.0}, "structure": {"cell": {"a": 4.405, "b": 14.94, "c": 11.417}, "sites": [["Rb", "4c", 0, 0.2543, 0.25], ["La", "4a", 0, 0, 0], ["Hg", "4c", 0, 0.5433, 0.25], ["Se", "4c", 0, 0.9309, 0.25], ["Se", "8f", 0, 0.367, 0.5539]], "relaxed_in": "r²SCAN+rVV10", "starting_structure": "a calculated one from the Alexandria database"}, "ground_state": {"method": "r²SCAN+rVV10", "program": "dft", "energy_above_hull_meV_per_atom": 0, "magnetic_order": "none"}, "notes_on_the_results": {"notes": ["Every transition is moved up by 0.52 eV, which makes the least direct gap 2.24 eV, as in HSE06. That is also its band gap.", "The transition across r²SCAN+rVV10's least direct gap, at Γ, is allowed: its Kane energy 2|p|²/m is 3.20 eV, as a mean over polarisations (5.0 along a, 4.6 along b and 0.00 along c). That is summed over the 2 transitions within about 0.03 eV of the lowest.", "Some polarisation reaches 1 per μm at 2.26 eV, and at 2.44 eV all of them do, a spread of 0.18 eV. By axis, it is first reached at 2.26 eV along a, 2.28 eV along b and 2.44 eV along c.", "Up to 9 eV, the mean ε₂, smoothed by 0.1 eV, has peaks of 8.3 at 4.0 eV, 8.7 at 5.0 eV and 6.5 at 6.5 eV.", "The mean index rises by 0.2195 from 656 to 486 nm, for an Abbe number of 7.6, which doesn't count, since the crystal absorbs at or near those wavelengths.", "Sunlight (AM1.5G) offers 9.9 mA/cm² above the band gap of 2.24 eV, of which a film 500 nm thick on a mirror, with no reflection at its front, absorbs 9.0. With only the radiative loss of a perfect absorber with that gap, a film's efficiency would be 16.0%.", "Spin–orbit coupling, which is left out, narrows the least direct gap by 0.14 eV, and may move the onsets by as much. The absorption at 589 nm could then be much stronger."]}, "run_times": {"this_property": ["HSE06 single point with band energies (12 atoms, 24 k-points, bands at 4 k-points): 15 s on 16 vCPUs (AMD EPYC).", "r²SCAN+rVV10 single point with independent-particle optics (12 atoms, 81 k-points, 178 bands, k·p interpolation between the k-points): 2.1 min on 4 vCPUs (Intel Xeon).", "r²SCAN+rVV10 single point with independent-particle optics (12 atoms, 81 k-points, 1 k-point for the optics, 48 empty bands): 77 s on 4 vCPUs (Intel Xeon).", "Together these used 17 vCPU-minutes."]}}